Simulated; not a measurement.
{"formula": "Ba2MgGe2O7", "space_group": "P-42_1m", "property": "point defect", "of": {"defect": "La on Ba's site"}, "method": {"name": "HSE06 supercell at one k-point, with the atoms held where r²SCAN left them after a search in PBEsol, and corrected for its size", "program": "VASP 6.6.1, with our DFT code for the band gap and the permittivities, and pydefect 0.10.1 for the correction"}, "notes": ["Charges from +1 to −1 were calculated, in a supercell of 48 atoms whose images lie 10.1 Å apart. There, at one mean-value k-point, away from Γ, VASP relaxed eleven defect structures with PBEsol, and then, with r²SCAN, the best at each charge that the defect held. A relaxation stops, often at its first step in the second functional, once it is predicted to gain under 4 meV more in the first or 8 meV in the second, and that gain is counted. One that runs out of steps may have up to 50 meV left. The size correction (after Kumagai and Oba) uses a static permittivity of 7.7 to 8.9 by axis.", "This La has its usual valence at a charge of +1, so at −1 the last electrons may be trapped on the host's atoms beside it. Only the nearest neighbours are listed, so longer bonds may be left out.", "The remaining notes are on the crystal's structure and ground state.", "The gap in r²SCAN is typically 20 to 30% too narrow, by our tests."], "caution": "Some of these results are doubtful; see the notes after them.", "values": {"host_band_gap_eV": 5.52, "stable_charges": null, "transition_levels": [{"charges": "+1/-1", "above_valence_band_eV": null, "below_conduction_band_eV": null}]}, "structure": {"cell": {"a": 8.388, "c": 5.562}, "sites": [["Ba", "4e", 0.1651, 0.6651, 0.4911], ["Mg", "2a", 0, 0, 0], ["Ge", "4e", 0.3589, 0.8589, 0.0421], ["O", "2c", 0, 0.5, 0.8394], ["O", "4e", 0.3612, 0.8612, 0.7315], ["O", "8f", 0.0792, 0.1829, 0.8142]], "relaxed_in": "r²SCAN", "starting_structure": "a calculated one from the Materials Project"}, "ground_state": {"method": "r²SCAN", "program": "our DFT code", "energy_above_hull_meV_per_atom": 0, "magnetic_order": "none"}, "notes_on_the_results": {"notes": ["VASP then ran HSE06 on three of the defect's structures and on the perfect cell, with the atoms held. Those are the states that were stable in r²SCAN or might become so, with any other spin that lay lowest in PBEsol but that neither of the two could hold, and the hybrid hasn't tested any other charge. The valence-band top is the perfect cell's highest level, moved by r²SCAN's step from its k-point to the true top, and the gap of 5.5 eV is HSE06's by our DFT code.", "As the Fermi level rises through the gap, the defect's charge seems to go from +1 to −1. (+1/−1) isn't settled: at a charge of 0, the study in r²SCAN, with self-interaction taken out, traps its electron, and the hybrid binds it less than that study does, and by under 0.6 eV if at all, on a structure from that study. Whatever that state's energy, the charges +1 and −1 cross 4.78 eV above the valence-band top and 0.74 eV below the conduction-band bottom, so the donor level is at least that deep. The charge of −1 may not be stable at all, since the state at a charge of 0 may lie lower.", "Counting from the valence-band top, the study from r²SCAN's energies, in the same gap, has (+1/0) at 4.62 eV; (0/−1) at 4.73 eV. That study's energy at a charge of 0 isn't plain r²SCAN's, whose self-interaction tends to spread a carrier. The trapped electron's energy is taken from its orbital, as calculated in the same structure without that carrier. Not all of that study's levels are settled.", "At a charge of +1, it has 8 O at 2.46 to 2.88 Å, where Ba had 8 O at 2.68 to 3.01 Å. At a charge of −1, it has 7 O at 2.14 to 2.89 Å, where Ba had 8 O at 2.68 to 3.01 Å (of which 1 O is now 3.37 Å away), and lies 0.3 Å off the site, and one O atom has moved 1.2 Å off its site.", "With self-interaction taken out, the study in r²SCAN traps an electron 0.90 eV from the conduction-band bottom, at a charge of 0. Methods can differ by half an eV or more on such a carrier, even on one structure.", "Where La has a partly filled d or f shell, its levels are less sure, since its structures and spins come from semilocal functionals, and a hybrid too can misplace such a shell. At a charge of −1 the extra electrons spread widely from each of the search's usual starting structures that settled in PBEsol, whose conduction band lies too low. So four distorted starting structures were relaxed again at a k-point where that band lies 0.76 eV higher. The lowest structure that kept those electrons localised was relaxed in r²SCAN at the usual k-point, and kept them there too.", "These further numbers aren't settled. A state at a charge of 0 isn't counted, since a carrier is bound less than in r²SCAN with its self-interaction taken out. If it is counted, then by HSE06's own states, at +1, 0 and −1, the metastable (+1/0) lies 0.13 eV below the conduction-band bottom.", "HSE06 often makes so wide a gap too narrow, by a few tenths of an eV or, in the widest, by over 2 eV, so levels may lie further from one edge or both than is given, and one just inside the true gap may be missed."], "on_the_method": {"known_error": "Twenty donors' levels were 0.13 eV from measured ones on average, but the eight deeper than 0.1 eV were 0.3 off and the worst 1.2."}}, "run_times": {"this_property": ["Our DFT code, r²SCAN single point (24 atoms, 24 k-points): 16 s on 4 vCPUs (AMD EPYC).", "Our DFT code, HSE06 single point with band energies (24 atoms, 16 k-points, bands at 1 k-point): 65 s on 16 vCPUs (AMD EPYC).", "Our DFT code, r²SCAN single point with band energies (24 atoms, 54 k-points, bands at 4 k-points): 25 s on 4 vCPUs (AMD EPYC).", "Our DFT code, r²SCAN DFPT Γ-point phonons, permittivity and Born charges with their ground state (24 atoms, 24 k-points, further k-points of its own for the field's response): 76 s on 16 vCPUs (AMD EPYC).", "pydefect, finite-size charge corrections, 21 runs: 2 to 3 s each on 4 vCPUs (AMD EPYC), summing to 49 s.", "Its runs, timed or not, include those on the perfect crystal, and the semilocal search for the defect's structures."]}}